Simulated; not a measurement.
{"formula": "BiAlSe3", "space_group": "Ama2", "property": "effective masses", "method": {"name": "r²SCAN+rVV10 without spin–orbit coupling or phonons, as the bare bands' conductivity masses, averaged over each edge's carriers at 300 K", "program": "The DFT code and BoltzTraP2 26.3.1", "known_error": "Without spin–orbit coupling, masses in compounds of Tl, Pb, Bi, Po or At can be far off, and in our tests on two lead chalcogenides were about four times the measured ones or more."}, "notes": ["The layers lie in the ac plane.", "A carrier's mass is the harmonic mean over directions.", "The distance to the next band is the least at one k-point, among the states within 0.1 eV of the edge.", "Spin–orbit coupling on its heavy atoms can change the masses markedly.", "Coordinates of k are in the reciprocal axes of the conventional cell.", "The remaining notes are on the crystal's structure and ground state.", "Without spin–orbit coupling, the gap in r²SCAN+rVV10 of a compound of Pb, Bi or Po can be far wider than the real one, as it is in PbTe and Bi₂Te₃.", "With spin–orbit coupling a gap in r²SCAN+rVV10 is usually too narrow, so it needn't be nearer the real one than the gap without."], "structure": {"cell": {"a": 4.016, "b": 22.27, "c": 6.526}, "sites": [["Bi", "4b", 0.25, 0.1628, 0], ["Al", "4b", 0.25, 0.3827, 0.0562], ["Se", "4b", 0.25, 0.0699, 0.7061], ["Se", "4b", 0.25, 0.286, 0.2143], ["Se", "4b", 0.25, 0.4079, 0.7059]], "relaxed_in": "r²SCAN+rVV10", "starting_structure": "a calculated one from the Alexandria database"}, "values": {"electron_mass_mₑ": 0.45, "electron_masses_by_direction_mₑ": {"along b": 0.33, "along c": 0.55, "along a": 0.55}, "electron_mass_within_layers_mₑ": 0.55, "electron_density_of_states_mass_mₑ": 0.94, "effective_density_of_conduction_states_at_300_K_per_cm3": 2.3e+19, "conduction_bottom_at": "zone-boundary point k = (0, 1, 0)", "distance_to_the_next_conduction_band_eV": 0.34, "hole_mass_mₑ": 1.1, "hole_masses_by_direction_mₑ": {"along a": 0.55, "along b": 2.1, "along c": 2.7}, "hole_mass_within_layers_mₑ": 0.91, "hole_density_of_states_mass_mₑ": 2.3, "effective_density_of_valence_states_at_300_K_per_cm3": 8.6e+19, "valence_top_at": "near k = (0.18, 0, 0)", "distance_to_the_next_valence_band_eV": 0.22}, "ground_state": {"method": "r²SCAN+rVV10", "program": "dft", "energy_above_hull_meV_per_atom": 32, "magnetic_order": "none"}, "run_times": {"this_property": ["r²SCAN+rVV10 single point with band energies, 6 runs (10 atoms, 36 k-points): from 11 s (bands at 49 k-points) to 35 s (bands at 320 k-points) on 16 vCPUs (AMD EPYC), summing to 2.6 min.", "r²SCAN+rVV10 single point with band energies (10 atoms, 36 k-points, bands at 1 k-point): 14 s on 4 vCPUs (AMD EPYC).", "BoltzTraP2, band interpolation and Boltzmann transport (10 atoms, 5 bands, 773 irreducible k-points): 19 s on 4 vCPUs (Intel Xeon).", "Together these used 44 vCPU-minutes."]}}